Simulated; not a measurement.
{"formula": "Ca6Au2S", "space_group": "P2_1/c", "property": "Bader charges", "method": {"name": "r²SCAN, with Bader's analysis of the density", "program": "our DFT code", "known_error": "In our tests on over 100 crystals, our DFT code's and VASP's mean charges of an element differed by 0.01 e in the median, and by about 0.3 e at most, in perchlorates, where our DFT code's match a calculation with all the electrons."}, "notes": ["Sites are numbered by element in the order of the structure's list, and are given only where an element's atoms differ by 0.05 e or more.", "A Bader charge is not an oxidation state: in a salt it's usually smaller, and in an alloy it also counts how the atoms share the space.", "Our own script averages the atoms' charges, and gives any maximum of the density on a bond between two like atoms of a non-metal or metalloid to those atoms.", "Electrons between the atoms, as in an electride, count as an atom's unless the density has a maximum there.", "The values leave out spin–orbit coupling."], "values": {"mean_charges_e": {"Ca": 1.23, "Au": -2.86, "S": -1.66}, "charges_of_unlike_sites_e": {"Ca1": 1.17, "Ca2": 1.25, "Ca3": 1.27}, "mean_basin_volumes_Å3": {"Ca": 19.5, "Au": 62.5, "S": 33.1}}, "structure": {"cell": {"a": 6.945, "b": 7.709, "c": 12.142, "beta": 122.19}, "sites": [["Ca", "4e", 0.0994, 0.0452, 0.2492], ["Ca", "4e", 0.24, 0.6825, 0.0734], ["Ca", "4e", 0.3904, 0.1814, 0.0639], ["Au", "4e", 0.3109, 0.1101, 0.7657], ["S", "2a", 0, 0, 0]], "relaxed_in": "r²SCAN", "starting_structure": "a calculated one from the Alexandria database"}, "ground_state": {"method": "r²SCAN", "program": "our DFT code", "energy_above_hull_meV_per_atom": 82, "magnetic_order": "none"}, "run_times": {"this_property": ["Our DFT code, r²SCAN single point with Bader charges (18 atoms, 168 k-points): 31 s on 16 vCPUs (Intel Xeon)."]}}